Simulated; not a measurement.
{"formula": "Sr2Ir2ZnGa", "space_group": "Ibam", "property": "Bader charges", "method": {"name": "r²SCAN, with Bader's analysis of the density", "program": "our DFT code", "known_error": "In our tests on over 100 crystals, our DFT code's and VASP's mean charges of an element differed by 0.01 e in the median, and by about 0.3 e at most, in perchlorates, where our DFT code's match a calculation with all the electrons."}, "notes": ["A Bader charge is not an oxidation state: in a salt it's usually smaller, and in an alloy it also counts how the atoms share the space.", "Our own script averages the atoms' charges, and gives any maximum of the density on a bond between two like atoms of a non-metal or metalloid to those atoms.", "Electrons between the atoms, as in an electride, count as an atom's unless the density has a maximum there.", "The values leave out spin–orbit coupling."], "structure": {"cell": {"a": 6.209, "b": 13.908, "c": 6.222}, "sites": [["Sr", "8j", 0.2467, 0.1696, 0], ["Ir", "8j", 0.2412, 0.4085, 0], ["Zn", "4a", 0, 0, 0.25], ["Ga", "4b", 0.5, 0, 0.25]], "relaxed_in": "r²SCAN", "starting_structure": "a calculated one from the Alexandria database"}, "values": {"mean_charges_e": {"Sr": 1.31, "Ir": -1.68, "Zn": 0.26, "Ga": 0.48}, "mean_basin_volumes_Å3": {"Sr": 20.2, "Ir": 32.9, "Zn": 14.2, "Ga": 13.9}}, "ground_state": {"method": "r²SCAN", "program": "our DFT code", "energy_above_hull_meV_per_atom": 73, "magnetic_order": "none"}, "run_times": {"this_property": ["Our DFT code, r²SCAN single point with Bader charges (12 atoms, 320 k-points): 35 s on 4 vCPUs (AMD EPYC)."]}}